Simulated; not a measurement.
{"formula": "CaSb2O6", "space_group": "P-31m", "property": "point defect", "of": {"defect": "Li on Ca's site"}, "method": {"name": "HSE06 supercell at one k-point, with the atoms held where r²SCAN left them after a search in PBEsol, and corrected for its size", "program": "VASP 6.6.1, with our DFT code for the band gap and the permittivities, and pydefect 0.10.1 for the correction", "known_error": "Only two deep acceptors' levels were checked, which were 0.06 and 0.13 eV deeper than measured; it binds localised holes less deeply than our study in r²SCAN, by up to 2 eV in the widest gaps."}, "notes": ["Charges from +3 to −1 were calculated, in a supercell of 72 atoms whose images lie 10.1 Å apart. There, at one mean-value k-point, away from Γ, VASP relaxed 16 defect structures with PBEsol, and then, with r²SCAN, the best at each charge that the defect held. A relaxation stops, often at its first step in the second functional, once it is predicted to gain under 4 meV more in the first or 8 meV in the second, and that gain is counted. One that runs out of steps may have up to 50 meV left. The size correction (after Kumagai and Oba) uses a static permittivity of 7.1 to 9.8 by axis.", "Each charge's spin was chosen at a k-point that splits degenerate levels, and in PBEsol unless another came close there, so a higher one may be the true one. This Li has no valence electron left to give once the defect's charge is −1, so at +1 the further holes are on the host's atoms. Only the nearest neighbours are listed, so longer bonds may be left out.", "The remaining notes are on the crystal's structure and ground state.", "The gap in r²SCAN is typically 20 to 30% too narrow, by our tests."], "caution": "Some of these results are doubtful; see the notes after them.", "values": {"host_band_gap_eV": 4.78, "stable_charges": null, "transition_levels": [{"charges": "+3/+1", "above_valence_band_eV": null, "below_conduction_band_eV": null}, {"charges": "+1/0", "above_valence_band_eV": 0.35, "below_conduction_band_eV": 4.43}, {"charges": "0/-1", "above_valence_band_eV": 0.9, "below_conduction_band_eV": 3.88}]}, "structure": {"cell": {"a": 5.257, "c": 5.032}, "sites": [["Ca", "1a", 0, 0, 0], ["Sb", "2d", "1/3", "2/3", 0.5], ["O", "6k", 0.3682, 0, 0.2832]], "relaxed_in": "r²SCAN", "starting_structure": "a measured one from the Crystallography Open Database"}, "ground_state": {"method": "r²SCAN", "program": "our DFT code", "energy_above_hull_meV_per_atom": 0, "magnetic_order": "none"}, "notes_on_the_results": {"notes": ["VASP then ran HSE06 on five of the defect's structures and on the perfect cell, with the atoms held. Those are the states that were stable in r²SCAN or might become so, and the hybrid hasn't tested any other charge. The valence-band top is the perfect cell's highest level, moved by r²SCAN's step from its k-point to the true top, and the gap of 4.8 eV is HSE06's by our DFT code. These values leave out spin–orbit coupling, which hardly changes the ground state's gap.", "As the Fermi level rises through the gap, the defect's charge seems to go from +3 to +1, then 0, then −1. (+3/+1) isn't settled: at a charge of +2, a further electron may well be held like the one before it, but this method can't show by how much. Whatever that state's energy, the charges +3 and +1 cross 0.33 eV above the valence-band top and 4.46 eV below the conduction-band bottom. The charge of +1 may not be stable at all, since the state at a charge of +2 may lie lower. (+1/0) lies 0.35 eV above the valence-band top and 4.43 eV below the conduction-band bottom. (0/−1) lies 0.90 eV above the valence-band top and 3.88 eV below the conduction-band bottom.", "Counting from the valence-band top, the study from r²SCAN's energies, in the same gap, has (+3/0) unsettled at 0.20 eV; (0/−1) at 1.38 eV. That study's energy at a charge of 0 isn't plain r²SCAN's, whose self-interaction tends to spread a carrier. The trapped hole's energy is taken from its orbital, as calculated in the same structure without that carrier.", "At a charge of −1, it has 6 O at 2.35 to 2.44 Å, where Ca had 6 O at 2.40 Å. At a charge of 0, with one unpaired electron and 80% of the atoms' spin on one O, it has 5 O at 2.13 to 2.43 Å, where Ca had 6 O at 2.40 Å (of which 1 O is now 2.61 Å away), and lies 0.3 Å off the site. At a charge of +1, it has 6 O at 2.03 to 2.57 Å, where Ca had 6 O at 2.40 Å, and lies 0.4 Å off the site, and one O atom has moved 1.3 Å off its site, and two O have formed a bond of 1.55 Å. At a charge of +3, with two unpaired electrons and 77% of the atoms' spin on two O, it has 4 O at 1.99 to 2.50 Å, where Ca had 6 O at 2.40 Å (of which 2 O are now 2.68 Å away), and lies 0.6 Å off the site, and one O atom has moved 1.6 Å off its site, and two O have formed a bond of 1.52 Å.", "At a charge of +1, HSE06 leaves a force of 1.0 eV/Å, net of any in the perfect cell, on an atom, so that state might gain up to some tenths of an eV by relaxing. With self-interaction taken out, the study in r²SCAN traps a hole 1.38 eV from the valence-band top, at a charge of 0. Methods can differ by half an eV or more on such a carrier, even on one structure.", "In the study in r²SCAN, the last hole at a charge of +1 is bound hardly more deeply, if at all, than one that traps itself in the perfect crystal, which gains 0.76 eV with its self-interaction avoided. So it may belong or pass to the host, and that charge may not be stable. HSE06 often makes so wide a gap too narrow, by a few tenths of an eV or, in the widest, by over 2 eV, so levels may lie further from one edge or both than is given, and one just inside the true gap may be missed."]}, "run_times": {"this_property": ["Our DFT code, r²SCAN single point (9 atoms, 96 k-points): 4 s on 4 vCPUs (AMD EPYC).", "Our DFT code, HSE06 single point with band energies (9 atoms, 4×4×4 k-mesh, bands at 2 k-points): 21 s on 16 vCPUs (AMD EPYC).", "Our DFT code, r²SCAN single point with band energies (9 atoms, 150 k-points, bands at 4 k-points): 7 s on 4 vCPUs (AMD EPYC).", "Our DFT code, r²SCAN DFPT Γ-point phonons, permittivity and Born charges with their ground state (9 atoms, 96 k-points, further k-points of its own for the field's response): 13 s on 16 vCPUs (AMD EPYC).", "pydefect, finite-size charge corrections, 23 runs: 2 to 3 s each on 4 vCPUs (AMD EPYC), summing to 53 s.", "Its runs, timed or not, include those on the perfect crystal, and the semilocal search for the defect's structures."]}}